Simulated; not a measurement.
{"formula": "GdCd4O(BO3)3", "space_group": "Cm", "property": "the gap in a hybrid made for molecules, with unscreened exchange at long range", "method": {"name": "a long-range corrected hybrid, starting from the crystal as relaxed in r²SCAN", "program": "dft", "settings": {"hybrid": "CAM-B3LYP"}, "run_in": "CAM-B3LYP", "as_run": ["The DFT code calculated the crystal as relaxed in r²SCAN, with no atom moved and in its magnetic order, in CAM-B3LYP, which has 19% exact exchange at short range and 65% at long range, with parameters fitted to molecules."], "in_general": "CAM-B3LYP (Yanai et al., 2004) and LC-ωPBE (Vydrov and Scuseria, 2006) lack a crystal's screening. Spin–orbit coupling and zero-point motion are left out. Allowing for those, in our tests CAM-B3LYP's gaps were 1 to 3 eV too wide in semiconductors and main-group oxides, and LC-ωPBE's 4 to 5, reaching 5 and 7 with partly filled d shells. CAM-B3LYP was within about 1 eV in alkali halides and alkaline-earth fluorides. The DFT code gives the levels and the moments. Our own scripts find the band edges, taking levels between the k-mesh's points from a like hybrid of shorter range."}, "notes": ["The DFT code calculated the crystal as relaxed in r²SCAN, with no atom moved and in its magnetic order, in CAM-B3LYP, which has 19% exact exchange at short range and 65% at long range, with parameters fitted to molecules."], "structure": {"cell": {"a": 7.934, "b": 15.711, "c": 3.528, "beta": 100.12}, "sites": [["Gd", "2a", 0.0018, 0, -0.0058], ["Cd", "4b", 0.1435, 0.3874, 0.336], ["Cd", "4b", 0.2677, 0.1842, 0.6394], ["B", "2a", 0.3752, 0, 0.7082], ["B", "4b", 0.4579, 0.3036, 0.091], ["O", "2a", 0.2011, 0, 0.5849], ["O", "2a", 0.8224, 0, 0.4209], ["O", "4b", 0.0968, 0.1435, 0.0736], ["O", "4b", 0.298, 0.3255, 0.8963], ["O", "4b", 0.4614, 0.0764, 0.7691], ["O", "4b", 0.4797, 0.232, 0.3158]], "relaxed_in": "r²SCAN", "starting_structure": "a measured one from the Crystallography Open Database"}, "values": {"band_gap_by_CAM-B3LYP_in_eV": 6.87}, "notes_on_the_results": {"notes": ["Band gap (CAM-B3LYP): 6.87 eV, indirect. The least direct gap is 6.92 eV. That is in the zone of the magnetic cell, which is twice as large as the crystal's primitive cell and folds its bands. r²SCAN's own gap is 2.63 eV, and its least direct gap is 2.72 eV.", "Moments in CAM-B3LYP: Gd 6.84 (6.84 before) μB, with a net moment of 0.00 μB per formula unit."]}, "run_times": {"this_calculation": ["CAM-B3LYP single point (36 atoms, 3×3×3 k-mesh, spin-polarised): 19 min on 16 vCPUs (Intel Xeon).", "The DFT code, double-range-separated hybrid single point with band energies (36 atoms, 3×3×3 k-mesh, bands at 5 k-points, spin-polarised): 9.5 min on 32 vCPUs (Intel Xeon).", "Together these used 10 vCPU-hours."]}}